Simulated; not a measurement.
{"formula": "Mn5Rh6Sb", "space_group": "Immm", "property": "orbital make-up of the electronic states", "method": {"name": "r²SCAN, with Löwdin's projections of the states", "program": "our DFT code", "known_error": "In our tests on 61 crystals, our DFT code and VASP agreed within 0.05 eV on a centre and 1 point on a share nine times in ten, but another choice of orbitals often changes a share by 10 to 60% of itself, and typically moves a centre by 0.1 eV, or by 0.3 for an early metal's d and 0.7 for a metal's p."}, "notes": ["Our DFT code projects the states on free atoms' orbitals, made orthogonal by Löwdin's method, and our own script averages over energy, so counts and shares are approximate.", "A shell's centre is the mean energy of the middle 80% of its filled states, over all its element's atoms, and its marks are the means around their 10% and 90% points. Its count includes its share of the bonds, so a formally empty shell has one too.", "Energies are from the Fermi level, and states are counted down to −12 eV, or −17 for Sb 5s and Sb 5p. A shell may have gaps between its marks, so its centre is a mean and needn't be a level. Weight in a distant band can pull a mark far out, and the centre too.", "Densities of states are of both spins, and are converged to about 5%, except beside narrow peaks and in dips. Those at the Fermi level are averaged over about 0.1 eV, so beside a steep edge they take in its tail.", "The rest of the states lies in shells that aren't named, such as most elements' outer s, or in no orbital, as between the atoms. Most metals' empty p shells aren't projected on, so their neighbours' counts and shares take in part of that weight.", "These states are calculated without spin–orbit coupling, which would split Sb 5p.", "The remaining notes are on the crystal's structure and ground state.", "r²SCAN can give a metal moments that are too large, or that the real one lacks, and can choose the wrong order.", "r²SCAN's large moments on Mn made several metals' volumes over 5% too large in our tests."], "structure": {"cell": {"a": 4.337, "b": 6.128, "c": 13.035}, "sites": [["Mn", "2a", 0, 0, 0], ["Mn", "4i", 0, 0, 0.329], ["Mn", "4j", 0.5, 0, 0.1671], ["Rh", "4h", 0, 0.2518, 0.5], ["Rh", "8l", 0, 0.2492, 0.1668], ["Sb", "2d", 0.5, 0, 0.5]], "relaxed_in": "r²SCAN", "starting_structure": "a calculated one from the Alexandria database"}, "values": {"filled_shells": {"Mn 3d": {"electrons_per_atom": 5.5, "centre_eV": -2.57, "lower_mark_eV": -4.4, "upper_mark_eV": -0.8}, "Rh 4d": {"electrons_per_atom": 8.5, "centre_eV": -2.51, "lower_mark_eV": -4.6, "upper_mark_eV": -0.8}, "Sb 5s": {"electrons_per_atom": 1.5, "centre_eV": -10.81, "lower_mark_eV": -11.5, "upper_mark_eV": -4.5}, "Sb 5p": {"electrons_per_atom": 3.3, "centre_eV": -4.94, "lower_mark_eV": -6.5, "upper_mark_eV": -1.4}}, "states_at_the_fermi_level_per_eV_per_atom": 0.49, "mean_states_per_eV_per_atom_in_ranges_from_the_fermi_level": {"−1.5 to 0 eV": 1.23, "−0.3 to 0 eV": 0.71, "0 to 0.3 eV": 0.29, "0 to 1.5 eV": 0.33}, "shares_at_the_fermi_level_percent": {"Rh 4d": 46, "Mn 3d": 38, "Sb 5p": 2, "the rest": 13}, "states_at_the_fermi_level_per_eV_per_atom_of_its_element": {"Mn 3d": 0.45, "Rh 4d": 0.45, "Sb 5s": 0.026, "Sb 5p": 0.12}}, "ground_state": {"method": "r²SCAN", "program": "our DFT code", "energy_above_hull_meV_per_atom": 0, "magnetic_order": "ferromagnetic"}, "notes_on_the_results": {"notes": ["Within 1.5 eV of the Fermi level the density of states, per eV and atom and averaged over about 0.1 eV, is highest (2.25) at −1.45 eV. Within 1.5 eV of the Fermi level it is lowest (0.14) at +0.45 eV."]}, "run_times": {"this_property": ["Our DFT code, r²SCAN single point with density of states (12 atoms, 9×9×9 k-mesh, 16×16×16 k-mesh for the density of states, spin-polarised): 2.4 min on 16 vCPUs (AMD EPYC)."]}}